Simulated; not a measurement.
{"formula": "PbGe(PO4)2", "space_group": "C2/c", "property": "elastic stiffness", "method": {"name": "r²SCAN, from the stresses under strains of about 1% with the atoms relaxed, at 0 K", "program": "dft", "known_error": "In our tests of r²SCAN on semiconductors and insulators without moments, the bulk modulus was typically 6% from the measured one (167 crystals), and the shear modulus 4%, mostly too high (57)."}, "notes": ["The constants are the independent ones, in Voigt's notation, with x along a and y in the plane of a and b.", "The first three moduli are a polycrystal's, as Hill's means of Reuss's and Voigt's bounds, and they give the sound speeds and the Debye temperature. The hydrostatic bulk modulus is a single crystal's, in the limit of zero pressure. The minimum conductivity is Cahill's estimate of what vibrations alone would carry in the same solid fully disordered, at high temperature, and isn't the crystal's.", "An elastically stable crystal can still have unstable vibrations.", "The values leave out spin–orbit coupling.", "The remaining notes are on the crystal's structure and ground state.", "The gap in r²SCAN is typically 20 to 30% too narrow, by our tests.", "With spin–orbit coupling a gap in r²SCAN is usually too narrow, so it needn't be nearer the real one than the gap without."], "structure": {"cell": {"a": 16.518, "b": 5.065, "c": 7.979, "beta": 115.11}, "sites": [["Pb", "4e", 0, 0.673, 0.25], ["Ge", "4c", 0.25, 0.25, 0], ["P", "8f", 0.1494, 0.2395, 0.2649], ["O", "8f", 0.0554, 0.2852, 0.1173], ["O", "8f", 0.1515, 0.0272, 0.8641], ["O", "8f", 0.1694, 0.4643, 0.4105], ["O", "8f", 0.2234, 0.2309, 0.1996]], "relaxed_in": "r²SCAN", "starting_structure": "a calculated one from the Materials Cloud three-dimensional crystals database, as copied in the data set Massive Atomic Diversity"}, "values": {"bulk_modulus_GPa": 79.4, "shear_modulus_GPa": 49.7, "young_modulus_GPa": 123, "poisson_ratio": 0.24, "elastically_stable": true, "elastic_constants_GPa": {"C11": 98.1, "C12": 61.1, "C13": 27.3, "C22": 237, "C23": 73.8, "C33": 143, "C44": 67.6, "C55": 39.9, "C66": 50.1, "C15": 13.8, "C25": -3.2, "C35": -2.0, "C46": 1.0}, "density_g_per_cm3": 5.16, "hydrostatic_bulk_modulus_GPa": 69.6, "bulk_modulus_bounds_GPa": [69.6, 89.1], "shear_modulus_bounds_GPa": [46.9, 52.5], "universal_anisotropy_index": 0.88, "bulk_over_shear_modulus": 1.6, "young_moduli_along_x_y_z_GPa": [76.3, 172, 119], "linear_compressibilities_along_x_y_z_per_TPa": [9.0, 0.27, 5.1], "longitudinal_sound_speed_km_per_s": 5.31, "transverse_sound_speed_km_per_s": 3.1, "mean_sound_speed_km_per_s": 3.44, "debye_temperature_K": 440, "minimum_lattice_thermal_conductivity_W_per_m_K": 1.2}, "ground_state": {"method": "r²SCAN", "program": "dft", "energy_above_hull_meV_per_atom": 0, "magnetic_order": "none"}, "run_times": {"this_property": ["r²SCAN relaxation in a fixed cell for the elastic constants, 9 runs (24 atoms, 72 k-points): from 8 s (1 step) to 34 s (7 steps) on 16 vCPUs (AMD EPYC), summing to 3.5 min."]}}